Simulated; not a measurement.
{"formula": "NaCaVCl6", "space_group": "P-31c", "property": "orbital make-up of the electronic states", "method": {"name": "r²SCAN+U+rVV10 (U = 1 eV on V), with Löwdin's projections of the states", "program": "our DFT code", "known_error": "In our tests on eleven compounds of Cr to Ni, VASP's U, which acts on other orbitals than our DFT code's, gave the d states 1 to 9 points more of the valence edge, in one made the lowest empty state another band's, and moved the d states' centre up by up to 0.4 eV and the anion's p down by up to 0.6 in the five where those were compared, while another choice of orbitals often changes a share by 10 to 60% of itself."}, "notes": ["Our DFT code projects the states on free atoms' orbitals, made orthogonal by Löwdin's method, and our own script averages over energy, so counts and shares are approximate.", "A shell's centre is the mean energy of the middle 80% of its filled states, over all its element's atoms, and its marks are the means around their 10% and 90% points. Its count includes its share of the bonds, so a formally empty shell has one too.", "Energies are from the valence-band top, and states are counted down to −17 eV. A shell may have gaps between its marks, so its centre is a mean and needn't be a level. Weight in a distant band can pull a mark far out, and the centre too.", "The U lowers the filled states of the shell that it acts on and raises the empty ones, so these figures depend on its size.", "The shares of the highest filled and the lowest empty state are means over any states that are degenerate with them. Those within 0.3 eV can differ, since a flatter band nearby can outweigh that state.", "The rest of the states lies in shells that aren't named, such as most elements' outer s, or in no orbital, as between the atoms. Most metals' empty p shells aren't projected on, so their neighbours' counts and shares take in part of that weight.", "The empty d shell of Ca is projected on for the shares, and not for the counts.", "The d shell of Ca is wide enough to take in part of the neighbours' states, so its weight in the filled states can be too high.", "The remaining notes are on the crystal's structure and ground state.", "In our tests on five chlorides and bromides, the gap in r²SCAN with a U was up to 1.5 eV too narrow.", "r²SCAN+U+rVV10 can choose the wrong magnetic order, or give one to a crystal that really has none."], "caution": "The crystal's structure or ground state is in some doubt; see the notes after the results.", "values": {"filled_shells": {"V 3d": {"electrons_per_atom": 3.4, "centre_eV": -1.83, "lower_mark_eV": -4.6, "upper_mark_eV": -0.1}, "Cl 3p": {"electrons_per_atom": 5.6, "centre_eV": -2.25, "lower_mark_eV": -3.5, "upper_mark_eV": -1.1}}, "shares_within_0.3_eV_of_the_valence_band_top_percent": {"V 3d": 67, "Cl 3p": 31, "Ca 3d": 1, "the rest": 2}, "shares_within_0.3_eV_of_the_conduction_band_bottom_percent": {"V 3d": 86, "Cl 3p": 13, "the rest": 1}, "shares_of_the_highest_filled_state_percent": {"V 3d": 62, "Cl 3p": 37, "Ca 3d": 1, "the rest": 1}, "shares_of_the_lowest_empty_state_percent": {"V 3d": 89, "Cl 3p": 9, "the rest": 2}, "other_spins_edge_below_the_valence_band_top_eV": 0.79, "other_spins_edge_above_the_conduction_band_bottom_eV": 1.24, "top_and_bottom_have_opposite_spins": false}, "structure": {"cell": {"a": 6.613, "c": 11.656}, "sites": [["Na", "2b", 0, 0, 0], ["Ca", "2c", "1/3", "2/3", 0.25], ["V", "2d", "2/3", "1/3", 0.25], ["Cl", "12i", 0.0364, 0.3714, 0.631]], "relaxed_in": "r²SCAN+U+rVV10 (U = 1 eV on V)", "starting_structure": "a calculated one from the Alexandria database"}, "ground_state": {"method": "r²SCAN+U+rVV10", "program": "our DFT code", "energy_above_hull_meV_per_atom": 12, "magnetic_order": "ferromagnetic", "kind_of_order_is_decided_in_this_method": false}, "notes_on_the_results": {"notes": ["The remaining notes are on the crystal's structure and ground state.", "The magnetic order is undecided, since the lowest states are too close to rank with confidence.", "The gap depends on the order: in r²SCAN+U+rVV10 and on the same k-points, another state, with opposed spins and no net moment, has a gap that is 0.12 eV wider.", "The electrons with a U may settle in several states, and this is the lowest that a search found in this cell."]}, "run_times": {"this_property": ["Our DFT code, r²SCAN+U+rVV10 single point with density of states, 2 runs (18 atoms, 75 k-points, 500-point k-mesh for the density of states, spin-polarised): 72 to 84 s each on 16 vCPUs (Intel Xeon).", "Of these, the runs added for the analysis of the shells (methods run: r²SCAN+U+rVV10) used 19 vCPU-minutes.", "Of these, the runs added for the analysis of the band edges (methods run: r²SCAN+U+rVV10) used 22 vCPU-minutes.", "A calculation may also rest on runs that weren't added for it."]}}